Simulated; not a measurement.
{"property": "binding energies and charge levels of a defect pair", "host": "4H-SiC", "formula": "SiC", "space_group": "P6_3mc", "defect": "As on a site of Si next to Si on a site of C", "symbol": "As_Si–Si_C", "method": "The defects' values and the gaps are calculated by DFT, and not measured. The main ones are the hybrid HSE06's, with r²SCAN's beside them where those were obtained. The program is the DFT code, a plane-wave PAW code, at 420 eV, with one mean-value k-point in each supercell. In every functional the cell is held at r²SCAN's lattice, and the host's sites and the distances between them are r²SCAN's. At each charge r²SCAN relaxed many starts in the small cell (sites, bonds made or broken, spins and random moves), and the best of those in the main cell. HSE06 then relaxed the best few at the charges that might be stable, with further starts where a carrier might settle on one atom. In the main cell the lowest states' energies add r²SCAN's change from that k-point to a 2×2×2 mesh. Charged cells have Kumagai and Oba's correction (Phys. Rev. B 89, 195205), by our own code, with the static permittivity. Band edges are the perfect crystal's in the same functional, a hybrid's from a coarse mesh plus r²SCAN's change to a fine one, and they aren't shifted to the measured gap. As a check of the size, r²SCAN's lowest structures were relaxed again in the large cell. There is no spin–orbit coupling, dispersion term or vibrational energy. Each run's spin is collinear and fixed. Open shells with no net spin were tried only on dangling bonds in a covalent crystal, or where some moments had turned over by themselves. Holes on separate anions were mostly tried only with parallel spins, so their net spin is undecided.", "known_error": "Against 60 measured levels of pairs, most of them in Si and none a deep one in an oxide, this method's HSE06 missed by 0.09 eV on average and by at most 0.42, so close levels or spins may be in the wrong order, and 14 of the 60 came out metastable or at or beyond a band's edge. Against 18 measured binding energies HSE06 missed by 0.21 eV on average and by at most 0.74, nearly always binding too strongly. Other functionals' values weren't checked against measurements. Levels in wide-gap oxides and nitrides are probably less sure, since they move with the share of exact exchange. The large cell moved about 95% of r²SCAN's levels and bindings by 0.09 eV or less, though it tends to move a layered host's further. Searching 61 defects again, with three times the random moves, found a lower state in HSE06 for 5 of them, by 0.2 to 0.5 eV, and at 7 of 183 stable charges.", "definitions": "The two parts are nearest neighbours of their kinds of site, and an interstitial lies beside its partner or on an atom beside it. A binding energy is the separate parts' energy less the pair's, so it's positive where they attract. At a fixed charge the parts share it in the cheapest way that their counted states allow, which may leave a hole (h⁺) or an electron (e⁻) to the crystal. At a given Fermi level each has its own stable charge, and electrons come and go at that level. A neutral defect is the lowest of its neutral state and its charged ones with their carriers given to the crystal, at the band's edge or self-trapped. Each charge has the lowest sites, shape and spin that were found for it, so a level may join states on unlike sites. Levels are thermodynamic. Stable charges, structures and unlabelled values are HSE06's. A level at or just beyond an edge is of a localised state, and may lie inside the real gap, above all where HSE06's is too narrow. Another functional's values are for the same charges, from its own valence band, and may lie outside its own gap. They're left out where no such state was obtained in it, or its lowest isn't counted. A state isn't counted if a carrier has over 30% of its weight spread on the far half of the atoms, so shallow, hydrogen-like levels are missing, and such a donor or acceptor shows as charged across the gap. Nor is one in which the host breaks down at an extreme charge, by joining its anions with more holes than the parts bring or by further atoms leaving their sites, though most that have a milder charge's shape do count, as do most pairs with v_O at +2. Such states weren't searched in full. A state's energy is its cell's less the perfect cell's, with its electrons exchanged at the valence band's top and no reservoir for its atoms. Its nearest atoms are in Å from its middle. An atom's moment is the spin in its share of the cell, which can be a neighbour's dangling bond's. A small v is a vacancy.", "notes_with_values_in_HSE06_unless_they_name_another_method": ["Some of these results are doubtful; see the notes after them."], "band_gap_eV": {"HSE06": 3.14, "r2SCAN": 2.6}, "binding_energies": {"at_fixed_charge": [{"reaction": "As_Si(+1) + Si_C(0) → As_Si–Si_C(+1)", "binding_eV": {"HSE06": 0.65, "r2SCAN": 0.68, "r2SCAN_in_the_large_cell": 0.68}}, {"reaction": "As_Si(+1) + Si_C(0) + 2 e⁻ → As_Si–Si_C(-1)", "binding_eV": {"HSE06": 0.69}}], "by_fermi_level_in_HSE06": [{"fermi_level": "the valence band's top", "reaction": "As_Si(+1) + Si_C(+1) + e⁻ → As_Si–Si_C(+1)", "binding_eV": {"HSE06": 0.35}}, {"fermi_level": "mid-gap", "reaction": "As_Si(+1) + Si_C(0) → As_Si–Si_C(+1)", "binding_eV": {"HSE06": 0.65}}, {"fermi_level": "the conduction band's bottom", "reaction": "As_Si(+1) + Si_C(0) + 2 e⁻ → As_Si–Si_C(-1)", "binding_eV": {"HSE06": 0.69}}], "between_neutral_defects_in_HSE06": {"binding_eV": {"HSE06": 0.65}, "with_their_carriers_in_the_crystal": ["As_Si–Si_C(+1)", "As_Si(+1)"]}, "further_apart_in_r2SCAN": {"charge": 1, "about": "Some pairings beyond nearest neighbours, on the nearest pair's kinds of site, each relaxed once at its spin, with no search. A negative energy means that it's bound more strongly.", "pairings": [{"sites_apart_Å": 3.61, "energy_above_the_nearest_pair_eV": {"r2SCAN": 0.68}}]}}, "stable_charges_in_HSE06": [1, -1], "charge_transition_levels": [{"transition": "(+1/-1)", "above_valence_band_eV": {"HSE06": 3.12, "r2SCAN": 2.65, "r2SCAN_in_the_large_cell": 2.63}, "below_conduction_band_in_HSE06_eV": 0.02}], "levels_of_metastable_charges_between": [{"transition": "(0/-1)", "above_valence_band_eV": {"HSE06": 3.07, "r2SCAN": 2.64, "r2SCAN_in_the_large_cell": 2.61}, "below_conduction_band_in_HSE06_eV": 0.07}], "parts_alone": {"As_Si": {"stable_charges_in_HSE06": [1], "charge_transition_levels": []}, "Si_C": {"stable_charges_in_HSE06": [1, 0], "charge_transition_levels": [{"transition": "(+1/0)", "above_valence_band_eV": {"HSE06": 0.3, "r2SCAN": 0.05, "r2SCAN_in_the_large_cell": 0.07}, "below_conduction_band_in_HSE06_eV": 2.84}]}}, "states": [{"method": "HSE06", "charge": 4, "stable_for_fermi_levels_eV": null, "net_spin_μB": 1, "structure": "One As lies on a 4-fold site of Si, with 3 C at 1.91 to 1.92 Å and 1 Si at 2.21 Å. One Si lies on a 4-fold site of C, with 1 As at 2.21 Å and 3 Si at 2.25 to 2.28 Å. Those two atoms are 2.21 Å apart. Its largest moments, in μB, are 0.31 on Si.", "energy_eV": {"HSE06": -4600.344}, "of_which_Kumagai_Oba_correction_eV": 2.865}, {"method": "HSE06, with r²SCAN's change to the finer mesh in its energy", "charge": 3, "stable_for_fermi_levels_eV": null, "net_spin_μB": 2, "structure": "One As lies on a 4-fold site of Si, with 3 C at 1.91 Å and 1 Si at 2.21 Å. One Si lies on a 4-fold site of C, with 1 As at 2.21 Å and 3 Si at 2.22 Å. Those two atoms are 2.21 Å apart. Its largest moments, in μB, are 0.47 on Si.", "energy_eV": {"HSE06": -4601.306}, "of_which_Kumagai_Oba_correction_eV": 1.756}, {"method": "HSE06, with r²SCAN's change to the finer mesh in its energy", "charge": 2, "stable_for_fermi_levels_eV": null, "net_spin_μB": 1, "structure": "One Si lies on a 4-fold site of C, with 3 Si at 2.17 to 2.24 Å and 1 As at 2.20 Å. One As lies on a 4-fold site of Si, with 3 C at 1.91 to 1.92 Å and 1 Si at 2.20 Å. Those two atoms are 2.20 Å apart. Its largest moments, in μB, are 0.25 on Si and 0.12 on Si.", "energy_eV": {"HSE06": -4601.862}, "of_which_Kumagai_Oba_correction_eV": 0.887}, {"method": "HSE06, with r²SCAN's change to the finer mesh in its energy", "charge": 1, "stable_for_fermi_levels_eV": [0.0, 3.12], "net_spin_μB": 0, "structure": "One Si lies on a 4-fold site of C, with 3 Si at 2.15 to 2.16 Å and 1 As at 2.18 Å. One As lies on a 4-fold site of Si, with 3 C at 1.92 to 1.93 Å and 1 Si at 2.18 Å. Those two atoms are 2.18 Å apart.", "energy_eV": {"HSE06": -4602.056}, "of_which_Kumagai_Oba_correction_eV": 0.288, "nearest_atoms": ["Si 0.00 -1.02 -0.38", "As 0.00 1.02 0.38", "C -1.60 1.79 -0.34", "C 1.61 1.80 -0.33", "C 0.00 0.88 2.30", "Si 1.78 -1.95 0.42", "Si 0.00 -0.93 -2.53", "Si -1.78 -1.95 0.41"], "next_state_found": {"method": "HSE06, with r²SCAN's change to the finer mesh in its energy", "higher_by_eV": {"HSE06": 0.07}, "net_spin_μB": 0, "structure": "One As lies on a 4-fold site of Si, with 3 C at 1.91 to 1.92 Å and 1 Si at 2.18 Å. One Si lies on a 4-fold site of C, with 3 Si at 2.15 to 2.17 Å and 1 As at 2.18 Å. Those two atoms are 2.18 Å apart."}}, {"method": "HSE06, with r²SCAN's change to the finer mesh in its energy", "charge": 0, "stable_for_fermi_levels_eV": null, "net_spin_μB": 1, "structure": "One Si lies on a 4-fold site of C, with 3 Si at 2.16 to 2.18 Å and 1 As at 2.21 Å. One As lies 0.40 Å from a 4-fold site of Si, with 3 C at 1.97 Å and 1 Si at 2.21 Å. Those two atoms are 2.21 Å apart. Its largest moments, in μB, are 0.16 on As, 0.13 on C, 0.12 on C and 0.11 on C.", "energy_eV": {"HSE06": -4598.893}, "of_which_Kumagai_Oba_correction_eV": 0}, {"method": "HSE06, with r²SCAN's change to the finer mesh in its energy", "charge": -1, "stable_for_fermi_levels_eV": [3.12, 3.14], "net_spin_μB": 0, "structure": "One Si lies on a 4-fold site of C, with 3 Si at 2.18 to 2.19 Å and 1 As at 2.23 Å. One As lies 0.55 Å from a 4-fold site of Si, with 3 C at 2.06 Å and 1 Si at 2.23 Å. Those two atoms are 2.23 Å apart.", "energy_eV": {"HSE06": -4595.818}, "of_which_Kumagai_Oba_correction_eV": 0.021, "nearest_atoms": ["Si 0.00 -1.05 -0.38", "As 0.00 1.05 0.38", "C -1.76 1.53 -0.56", "C 0.00 0.48 2.35", "C 1.77 1.53 -0.56", "Si 1.73 -2.19 0.29", "Si -1.73 -2.19 0.28", "Si 0.00 -1.20 -2.57"]}], "search": {"charges_tried": [-3, -2, -1, 0, 1, 2, 3, 4, 5], "r2SCAN_relaxations_in_the_small_cell": 459, "r2SCAN_relaxations_in_the_main_cell": 39, "HSE06_relaxations": 16}, "host_crystal": {"lattice": "relaxed in r²SCAN", "primitive_cell_Å": ["3.0775 0.0000 0.0000", "-1.5388 2.6652 0.0000", "0.0000 0.0000 10.0765"], "atoms_Å": ["Si 0.0000 0.0000 10.0762", "Si 0.0000 0.0000 5.0380", "Si 0.0000 1.7768 2.5194", "Si 1.5388 0.8884 7.5577", "C 0.0000 0.0000 1.8885", "C 0.0000 0.0000 6.9268", "C 0.0000 1.7768 4.4143", "C 1.5388 0.8884 9.4526"], "static_permittivity_in_r2SCAN_xx_yy_zz": [9.7, 9.7, 10.4], "supercells": {"small": {"atoms": 96, "nearest_image_Å": 10.7}, "main": {"atoms": 160, "nearest_image_Å": 12.3, "matrix": [[0, 4, 0], [2, -1, -1], [-5, -2, 0]], "k_point": [0.188, 0.145, 0.25]}, "large": {"atoms": 320, "nearest_image_Å": 15.9}}}, "notes_on_the_results": {"notes_with_values_in_HSE06_unless_they_name_another_method": ["As_Si–Si_C(+1) is metastable: in r²SCAN the same atoms are 2.80 eV lower as another defect, which isn't counted and wasn't itself searched. There: One As lies on a 4-fold site of C, with 4 Si at 2.19 to 2.20 Å.", "In r²SCAN, at some Fermi levels, the atoms of As_Si–Si_C are lower as another defect of charge +1, which isn't counted. There: One As lies on a 4-fold site of C, with 4 Si at 2.19 to 2.20 Å."]}, "run_times": ["search of many r²SCAN relaxations, four at a time, in the small cell, 12 runs (96 atoms): 501 to 1,221 s each on 16 vCPUs (AMD EPYC, Intel Xeon).", "r²SCAN relaxation, in the main cell, 41 runs: 27 to 179 s each on 8 vCPUs (AMD EPYC, Intel Xeon).", "HSE06 band edges, in the primitive cell (8 atoms): 8 s on 32 vCPUs (AMD EPYC).", "r²SCAN band edges, in the primitive cell, 2 runs (8 atoms): 6 to 10 s each on 32 vCPUs (AMD EPYC).", "HSE06 relaxation, in the main cell, 17 runs: 5 to 15 s each on one H100.", "r²SCAN single point, in the main cell on 2×2×2 k-points, 33 runs: 29 to 116 s each on 16 vCPUs (AMD EPYC).", "r²SCAN single point, in the main cell, 14 runs: 23 to 62 s each on 8 vCPUs (AMD EPYC).", "r²SCAN relaxation, in the large cell: 31 s on 32 vCPUs (AMD EPYC).", "r²SCAN relaxation, in the large cell, 4 runs: 5 to 6 s each on one H100."]}